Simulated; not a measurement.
{"formula": "Ca2Mn(BO3)2", "space_group": "C2/m", "property": "refractive index and optical absorption", "method": {"name": "r²SCAN+U by independent particles, moved to HSE06's gap, without excitons, local fields, phonons or spin–orbit coupling", "program": "dft", "known_error": "We have no test on magnets, and in our tests on 54 other crystals with direct gaps over 1.2 eV, it missed the refractive index measured below the gap by 3% on average."}, "notes": ["In a magnet one shift for all transitions is crude, and those within an ion's own shell, which colour many such crystals, are missing.", "The onsets share the error of HSE06's gap. We have no test on such salts of divalent manganese, and in our tests on ten ionic halides without moments, to which it gave 4 to 6 eV, HSE06 was 1.1 to 2.6 eV narrower than the measured band gap.", "The remaining notes are on the crystal's structure and ground state.", "In our tests on oxides of divalent Mn or Ni, the gap in r²SCAN with a U was mostly too narrow, by up to 1.8 eV.", "r²SCAN+U can choose the wrong magnetic order, or give one to a crystal that really has none."], "structure": {"cell": {"a": 8.79, "b": 5.103, "c": 6.009, "beta": 118.14}, "sites": [["Ca", "4i", 0.2035, 0, 0.6822], ["Mn", "2a", 0, 0, 0], ["B", "4i", 0.4541, 0, 0.2471], ["O", "4i", 0.2789, 0, 0.1333], ["O", "8j", 0.0476, 0.2686, 0.3013]], "relaxed_in": "r²SCAN+U (U = 1.7 eV on Mn)", "starting_structure": "a calculated one from the Open Quantum Materials Database"}, "values": {"refractive_index_at_long_wavelengths": 1.77, "electronic_permittivity": 3.13, "refractive_index_at_589_nm": 1.79, "refractive_index_at_589_nm_by_polarisation": {"at 9° from c": 1.75, "along b": 1.8, "nearly perpendicular to the bc plane": 1.82}, "birefringence_at_long_wavelengths": 0.06, "birefringence_at_589_nm": 0.062, "abbe_number": 53, "onset_of_direct_absorption_at_1_per_μm_eV": 5.44, "onset_above_band_gap_eV": 0.82, "onset_of_direct_absorption_at_10_per_μm_eV": 6.55, "direct_absorption_at_589_nm_per_μm": 0, "efficiency_of_an_ideal_solar_cell_0.5_μm_thick_by_direct_absorption_percent": 0.0}, "ground_state": {"method": "r²SCAN+U", "program": "dft", "energy_above_hull_meV_per_atom": 24, "magnetic_order": "antiferromagnetic"}, "notes_on_the_results": {"notes": ["Every transition is moved up by 0.99 eV, which makes the least direct gap 4.67 eV, as in HSE06. The band gap in HSE06 is 4.62 eV, and without phonons nothing is absorbed between the two.", "The transition across r²SCAN+U's least direct gap is forbidden or nearly so: its Kane energy 2|p|²/m is under 0.01 eV. No transition at that point up to 3.0 eV higher has a mean Kane energy of 1 eV.", "Direct absorption that is under 1 per μm, but can still matter in a thick piece, begins at the least direct gap of 4.67 eV.", "Some polarisation reaches 1 per μm at 5.39 eV, and at 5.69 eV all of them do, a spread of 0.30 eV. The first polarisation lies at 34° from b and the last at 58° from c, 78° apart.", "Up to 12 eV, the mean ε₂, smoothed by 0.1 eV, has a peak of 4.2 at 9.7 eV."]}, "run_times": {"this_property": ["HSE06 single point with band energies (22 atoms, 24 k-points, bands at 5 k-points, spin-polarised): 46 s on 16 vCPUs (AMD EPYC).", "r²SCAN+U single point with independent-particle optics, 2 runs (22 atoms, 180 k-points, spin-polarised): 59 s (1 k-point for the optics, 65 empty bands) and 23 min (87 empty bands, k·p interpolation between the k-points) on 16 vCPUs (AMD EPYC).", "Together these used 6.7 vCPU-hours."]}}